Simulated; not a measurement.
{"defect": "interstitial O", "place": "0.3 Å into the amorphous Al₂O₃ from interface 2, amorphous HfO₂ over amorphous Al₂O₃", "stack": "amorphous HfO₂ on amorphous Al₂O₃", "series": ["interstitial O in a stack of amorphous HfO₂ on amorphous Al₂O₃, by its depth at interface 2, amorphous HfO₂ over amorphous Al₂O₃"], "model": "The clean cell has 250 atoms and is 11.0 × 11.0 Å in the plane. It repeats 12 Å of amorphous HfO₂ and 11 Å of amorphous Al₂O₃, with no vacuum. The periodic stack has 12 Å of amorphous HfO₂ and 11 Å of amorphous Al₂O₃, with two abrupt interfaces and no hydrogen. Both glasses were melted and quenched together, with walls to keep their cations from mixing, on the learned potential NEP89, and then annealed on the learned potential PET-MAD, while a restraint kept the layers from polarising along the normal. This one was chosen from 8 that r²SCAN relaxed, by their energies, gaps, built-in fields and odd coordinations. r²SCAN aged it by keeping whichever of 210 local disturbances lowered it, and relaxed its atoms and its period at a fixed area. It is one model of many possible local structures.", "method": "Plane-wave PAW DFT in our DFT code, with waves that fade out about a cutoff of 510 eV and end at 561, the one k-point (¼, ¼, ¼) and 0.01 eV of Gaussian smearing. The meta-GGA r²SCAN and the screened hybrid HSE06 each relaxed all the atoms, at a fixed lattice. The learned potential PET-MAD, which knows no charge, relaxed 76 starts near this site and proposed 32 forms. Rough neutral single points, and then the relaxed states' orbitals, suggested which charges could be stable with the Fermi level between about 0.0 and 5.8 eV on HSE06's scale below. No charge past ±4 was tried, nor past ±2 in a cell that differs from the clean one only by an O atom or an added H. r²SCAN relaxed the likeliest forms, and some that were built by rule, with the charge +1, 0, −1 or −2. In each charge that it held, it also relaxed any new form among the lowest two that another learned potential found from those forms and 32 or more distortions. That search had two rounds, whose starts and forms are counted together, repeats included. The second had more and other distortions, and handed up to twice as many forms to r²SCAN. HSE06 relaxed the lowest of them and further starts, with the charge +1, 0, −1 or −2. Each charge's lowest state was then solved again, in every functional, with a free spin and a search for lower electronic states. A charge counts only if it stays at the defect. Its periodic images are removed by this study's own solution of Komsa and Pasquarello's model, with a Gaussian charge and a fitted dipole between layers of calculated permittivity, lined up at the far atoms. As a check, HSE06 relaxed each state again in a cell of twice the area, without that search. A layer's band edges are calculated apart, in the same functional on a k-mesh, and lined up by the potential at its inner atoms. They are the bulk material's, and lack a thin layer's confinement, though a monolayer's are those of the lone sheet. A crystal's have r²SCAN's shift from spin–orbit coupling, which nothing else has, and a glass's lie in the tails of its bands. No energy has vibrations or temperature.", "known_errors": "Against 10 measured levels of dangling bonds at Si and SiC under SiO₂, HSE06 was 0.58 eV off on average (28% of the gap). That failed our check, as it did no better between like cases than predicting no change. On Si its +1/0 levels were on average 0.31 eV too low (28%), and its 0/−1 levels 0.13 eV too high (12%). On SiC those of a C adatom over a second-layer C, which may not be the measured centre, were 2.01 eV too high (62%). Against 46 measured levels of main-group defects in bulk crystals, placed in the middle of such stacks' channels, HSE06 gave a value for 43, and was 0.13 eV off on average (7% of the gap). That missed our marks, but beat predicting no change between like cases. Against 24 measured levels of transition metals placed likewise, HSE06 was 0.18 eV off on average (13% of the gap). That passed our check. Against 9 measured levels in insulators, which are less surely assigned, HSE06 gave a value for 7, and was 0.54 eV off on average (8% of the insulator's calculated gap), mostly too low. That missed our marks, but beat predicting no change between like cases. Against 36 measured valence offsets at insulators, HSE06 was 0.73 eV off on average (36% of their size), mostly too low. That missed our marks, but beat predicting no change between like cases. HSE06's isotropic hyperfine couplings were a median of 22% from 9 measured ones. That missed our marks, but beat predicting no change between like cases. This stack's HSE06 barrier for electrons from amorphous HfO₂ into amorphous Al₂O₃, as a mean over its interfaces, is 0.35 eV (126%) under the difference of their measured barriers on Si, and has the opposite sign, so which side's band edge is the higher is probably wrong here. A 4×4 k-mesh moved r²SCAN's formation energies of seven defects by up to 0.03 eV (about 1%) in a stack on Si that is 12 Å wide, and a Si vacancy's by 0.18 eV (about 5%) in one of 11 Å. The search for forms had one round unless the method says two, and it can miss a lower one, above all in a glass. After one round, a harder search put some charge over 0.1 eV lower in r²SCAN in 18 of 70 random defects, by 0.55 eV on average (19% of those formation energies) and up to 1.3. After two, a third round did so in 8 of 50 others, by 0.47 eV on average (23% of those formation energies) and up to 1.0. A state with fewer than two unpaired electrons had our DFT code's light search for lower electronic states, and its standard one lowered none of 180 such states. In 139 defects, VASP's r²SCAN levels on the same structures differed by 0.02 eV on average (0.8% of the first layer's HSE06 gap).", "notes": ["In HSE06's charge −2 the stack has rebonded well beyond the defect, and an atom over 5 Å away has moved by over 1 Å. Its energy and levels include that rearrangement.", "In HSE06's charge −2 the added atom has pushed one of the stack's own over 2 Å away. The place given is the added atom's, and the trap may lie several Å from it.", "In HSE06's charge −2 the atoms that have moved or rebonded reach nearly or right across the cell, so that form may need its own periodic images. A cell of twice the area gave no check of it.", "In HSE06 the valence band of amorphous Al₂O₃ reaches into the gap of amorphous HfO₂, to 0.23 eV, so a level or a Fermi level under that lies in that band."], "conventions": "Edges, levels and orbitals count from each functional's own valence edge of amorphous HfO₂, where that layer comes nearest to the defect. A formation energy has the Fermi level there, and exchanges atoms with O₂ molecules. Atoms keep their numbers in the clean stack. The near atoms' places count from the defect's centre, with z across the layers. Each is at its periodic image nearest that, so a bond may cross the cell's edge. An IAO charge is an atom's charge in our DFT code's intrinsic atomic orbitals. A distortion includes any shift of whole layers against each other, which so small a cell can exaggerate.", "band_edges_eV": {"HSE06": {"amorphous HfO₂": {"valence": 0.0, "conduction": 5.55}, "amorphous Al₂O₃": {"valence": 0.23, "conduction": 5.67}}, "HISS": {"amorphous HfO₂": {"valence": 0.0, "conduction": 6.36}, "amorphous Al₂O₃": {"valence": 0.16, "conduction": 6.66}}, "TASK": {"amorphous HfO₂": {"valence": 0.0, "conduction": 5.32}, "amorphous Al₂O₃": {"valence": 0.31, "conduction": 6.42}}, "r²SCAN": {"amorphous HfO₂": {"valence": 0.0, "conduction": 4.44}, "amorphous Al₂O₃": {"valence": 0.33, "conduction": 4.7}}}, "lowest held charges as the Fermi level rises through the gap of amorphous HfO₂": {"HSE06": ["0", "−2"], "HISS": ["0", "−2"], "TASK": ["0", "−2"], "r²SCAN": ["0", "−2"]}, "charge_transition_levels": [{"charges": "0/−1", "eV": {"HSE06": 2.54, "HISS": 3.2, "TASK": 1.54, "r²SCAN": 1.5}, "against amorphous HfO₂": {"in the gap": ["HSE06", "HISS", "TASK", "r²SCAN"]}, "in_HSE06": {"both_charges_can_be_the_lowest": false, "mass_weighted_distortion_angstrom_root_u": 4.1, "note": "The two charges differ in their bonds, so the distortion and any relaxation energy include that rebonding, which may have a barrier.", "from the edges of amorphous HfO₂, eV": {"over_valence": 2.54, "under_conduction": 3.01}, "from the edges of amorphous Al₂O₃, eV": {"over_valence": 2.31, "under_conduction": 3.13}, "at the fixed atoms of charge −1": {"vertical_level_eV": -0.11, "relaxation_energy_eV": 2.65}, "eV in a cell of twice the area": 2.57}}, {"charges": "0/−2", "eV": {"HSE06": 1.97, "HISS": 2.46, "TASK": 1.19, "r²SCAN": 1.15}, "against amorphous HfO₂": {"in the gap": ["HSE06", "HISS", "TASK", "r²SCAN"]}, "in_HSE06": {"both_charges_can_be_the_lowest": true, "mass_weighted_distortion_angstrom_root_u": 23.3, "note": "The two charges differ in their bonds, so the distortion and any relaxation energy include that rebonding, which may have a barrier.", "from the edges of amorphous HfO₂, eV": {"over_valence": 1.97, "under_conduction": 3.58}, "from the edges of amorphous Al₂O₃, eV": {"over_valence": 1.74, "under_conduction": 3.7}}}, {"charges": "−1/−2", "eV": {"HSE06": 1.4, "HISS": 1.73, "TASK": 0.84, "r²SCAN": 0.79}, "against amorphous HfO₂": {"in the gap": ["HSE06", "HISS", "TASK", "r²SCAN"]}, "in_HSE06": {"both_charges_can_be_the_lowest": false, "mass_weighted_distortion_angstrom_root_u": 23.9, "note": "The two charges differ in their bonds, so the distortion and any relaxation energy include that rebonding, which may have a barrier.", "from the edges of amorphous HfO₂, eV": {"over_valence": 1.4, "under_conduction": 4.15}, "from the edges of amorphous Al₂O₃, eV": {"over_valence": 1.17, "under_conduction": 4.27}, "at the fixed atoms of charge −1": {"vertical_level_eV": 4.14, "relaxation_energy_eV": 2.73}}}], "U = E(q+1) + E(q−1) − 2E(q), in eV, by q": {"−1": {"HSE06": -1.14, "HISS": -1.47, "TASK": -0.7, "r²SCAN": -0.71}}, "charge_states": [{"charge": "0", "formation_energy_eV": {"HSE06": 0.35, "HISS": 0.28, "r²SCAN": 0.23}, "in_HSE06": {"net_spin_moment_mu_B": 0, "atoms": [{"atom": "O251", "bonds_angstrom": {"Al170": 1.818, "Al144": 1.9, "Hf38": 2.035}, "bond_angles_degrees": [98.5, 110.7, 149.0], "iao_charge": -0.81}, {"atom": "Hf38", "bonds_angstrom": {"O219": 2.009, "O214": 2.025, "O251": 2.035, "O86": 2.14, "O202": 2.166, "O189": 2.233}, "iao_charge": 1.55, "iao_charge_in_the_clean_stack": 1.6}, {"atom": "O46", "bonds_angstrom": {"Hf18": 2.08, "Hf25": 2.089, "Hf3": 2.101}, "bond_angles_degrees": [106.3, 109.9, 138.0], "iao_charge": -0.77, "iao_charge_in_the_clean_stack": -0.78}, {"atom": "O120", "bonds_angstrom": {"O202": 1.43, "Al136": 1.811, "Hf25": 2.189}, "bond_angles_degrees": [106.2, 107.7, 128.1], "iao_charge": -0.42, "iao_charge_in_the_clean_stack": -0.83}, {"atom": "Al144", "bonds_angstrom": {"O198": 1.831, "O225": 1.844, "O214": 1.868, "O251": 1.9, "O108": 1.938}, "iao_charge": 1.27, "iao_charge_in_the_clean_stack": 1.28}, {"atom": "O202", "bonds_angstrom": {"O120": 1.43, "Al170": 1.938, "Hf38": 2.166}, "bond_angles_degrees": [101.1, 118.4, 128.9], "iao_charge": -0.41, "iao_charge_in_the_clean_stack": -0.81}], "new_bonds_angstrom": {"Hf38–O251": 2.03, "O120–O202": 1.43, "Al144–O251": 1.9, "Al170–O251": 1.82}, "broken_bonds_angstrom": {"Hf38–O46": 2.97, "Hf38–O120": 3.26, "Al144–O202": 4.0}, "largest_move_of_a_host_atom_angstrom": {"within 5 Å": 1.97, "beyond": 0.29}, "included_correction_for_periodic_images_eV": 0.0, "near_atoms_angstrom": {"O251": [0.0, 0.0, 0.0], "Al170": [-1.44, -0.69, -0.87], "Al144": [1.2, 1.45, 0.27], "Hf38": [1.15, -1.49, 0.77], "O202": [-0.17, -2.14, -0.82], "O214": [2.37, 0.12, 0.85], "O225": [0.38, 2.3, -1.15], "O177": [-2.56, 0.74, -0.71], "O198": [0.92, 1.8, 2.05], "O219": [0.55, -1.21, 2.67], "O233": [-1.67, -0.49, -2.63], "O109": [-2.59, -0.28, 1.81], "O62": [-1.43, 2.83, 0.84], "O204": [-2.82, -1.88, -0.56], "Hf30": [-2.93, 1.57, 1.09], "O112": [0.73, 0.35, -3.44], "Al151": [0.87, 2.04, -2.84], "O46": [-1.23, -3.1, 1.5], "O120": [-0.63, -3.46, -1.11], "O189": [3.02, -2.18, -0.24], "O108": [2.71, 2.66, 0.21], "O86": [1.51, -3.49, 1.44], "Hf18": [-3.15, -2.29, 1.4], "Hf3": [-0.56, -2.77, 3.46], "Hf25": [-0.17, -4.68, 0.65], "Al136": [-0.24, -3.81, -2.85]}}, "change of HSE06's formation energy in a cell of twice the area, eV": 0.01, "higher_forms_without_the_electronic_search": {"r²SCAN": [{"eV_higher": 0.94, "net_spin_moment_mu_B": 0, "new_bonds_angstrom": {"Hf38–O87": 2.47, "Hf38–O251": 2.15, "Al170–O251": 1.88, "O202–O251": 1.54}, "broken_bonds_angstrom": {"Hf38–O120": 3.37, "Al144–O202": 3.05}}, {"eV_higher": 1.16, "net_spin_moment_mu_B": 0, "new_bonds_angstrom": {"Hf30–O251": 2.06, "O62–O251": 1.48, "Al167–O251": 1.83}, "broken_bonds_angstrom": {"O62–Al167": 2.86}}]}}, {"charge": "−1", "formation_energy_eV": {"HSE06": 2.89, "HISS": 3.48, "r²SCAN": 1.73}, "in_HSE06": {"net_spin_moment_mu_B": 1, "atoms": [{"atom": "O251", "bonds_angstrom": {"Al170": 1.841, "Al144": 1.846, "Hf38": 2.064}, "bond_angles_degrees": [99.3, 103.2, 150.7], "iao_charge": -0.82}, {"atom": "O120", "bonds_angstrom": {"Al136": 1.734, "Hf25": 2.004}, "bond_angles_degrees": [132.7], "iao_charge": -0.6, "iao_charge_in_the_clean_stack": -0.83}, {"atom": "O202", "bonds_angstrom": {"Al170": 1.86, "Hf38": 2.013}, "bond_angles_degrees": [104.5], "iao_charge": -0.63, "iao_charge_in_the_clean_stack": -0.81}, {"atom": "Hf38", "bonds_angstrom": {"O202": 2.013, "O219": 2.04, "O214": 2.052, "O251": 2.064, "O86": 2.158, "O189": 2.249}, "iao_charge": 1.53, "iao_charge_in_the_clean_stack": 1.6}, {"atom": "O46", "bonds_angstrom": {"Hf18": 2.052, "Hf3": 2.082, "Hf25": 2.083}, "bond_angles_degrees": [108.1, 112.7, 136.5], "iao_charge": -0.75, "iao_charge_in_the_clean_stack": -0.78}, {"atom": "Al144", "bonds_angstrom": {"O198": 1.833, "O251": 1.846, "O225": 1.857, "O214": 1.877, "O108": 1.942}, "iao_charge": 1.25, "iao_charge_in_the_clean_stack": 1.28}], "new_bonds_angstrom": {"Hf38–O251": 2.06, "Al144–O251": 1.85, "Al170–O251": 1.84}, "broken_bonds_angstrom": {"Hf38–O46": 3.07, "Hf38–O120": 3.73, "Al144–O202": 3.9}, "largest_move_of_a_host_atom_angstrom": {"within 5 Å": 1.86, "beyond": 0.42}, "hirshfeld_spins": {"O120": 0.46, "O202": 0.42}, "hyperfine_couplings_MHz": [{"atom": "O202", "isotope": "O-17", "isotropic": -143.8, "principal_values": [-294.1, -69.5, -67.8]}, {"atom": "O120", "isotope": "O-17", "isotropic": -77.0, "principal_values": [-244.8, 6.2, 7.4]}, {"atom": "O251", "isotope": "O-17", "isotropic": -14.4, "principal_values": [-34.4, -4.5, -4.3]}, {"atom": "O227", "isotope": "O-17", "isotropic": -13.2, "principal_values": [-24.8, -7.6, -7.3]}], "localised_orbitals": [{"eV": 0.28, "spin": "up", "filling": 1.0, "share_on_the_near_atoms": 0.48, "largest_shares": {"O202": 0.26, "O120": 0.26, "O227": 0.15, "O251": 0.14}}, {"eV": 3.65, "spin": "down", "filling": 0.0, "share_on_the_near_atoms": 0.49, "largest_shares": {"O120": 0.41, "O202": 0.37}}], "included_correction_for_periodic_images_eV": 0.07, "near_atoms_angstrom": {"O251": [-0.02, 0.12, 0.11], "Al170": [-1.36, -0.72, -0.83], "Al144": [1.19, 1.5, 0.3], "Hf38": [1.16, -1.45, 0.75], "O202": [-0.07, -2.05, -0.73], "O214": [2.41, 0.17, 0.85], "O225": [0.4, 2.33, -1.15], "O177": [-2.54, 0.71, -0.7], "O198": [0.97, 1.87, 2.08], "O219": [0.53, -1.22, 2.68], "O233": [-1.64, -0.5, -2.6], "O109": [-2.61, -0.29, 1.84], "O62": [-1.38, 2.77, 0.87], "O204": [-2.82, -1.88, -0.54], "Hf30": [-2.91, 1.55, 1.09], "O112": [0.75, 0.33, -3.42], "Al151": [0.87, 2.05, -2.84], "O46": [-1.29, -3.13, 1.52], "O189": [3.05, -2.15, -0.23], "O108": [2.72, 2.7, 0.21], "O86": [1.5, -3.47, 1.45], "O120": [-0.9, -3.85, -1.22], "Hf18": [-3.17, -2.31, 1.4], "Hf3": [-0.56, -2.78, 3.43], "Hf25": [-0.22, -4.6, 0.5], "Al136": [-0.26, -3.85, -2.84]}}, "change of HSE06's formation energy in a cell of twice the area, eV": 0.03, "higher_forms_without_the_electronic_search": {"r²SCAN": [{"eV_higher": 0.34, "net_spin_moment_mu_B": 1, "new_bonds_angstrom": {"Hf8–O90": 2.31, "Hf20–O62": 2.61, "Hf21–O62": 2.32, "Hf30–O251": 2.0, "Hf35–O251": 2.22, "Al167–O251": 1.77}, "broken_bonds_angstrom": {"O62–Al167": 4.18}}, {"eV_higher": 0.47, "net_spin_moment_mu_B": 1, "new_bonds_angstrom": {"Hf3–O202": 2.19, "Hf18–O202": 2.2, "Hf37–O219": 2.37, "Hf38–O251": 2.02, "Al144–O251": 1.96, "Al170–O251": 1.78}, "broken_bonds_angstrom": {"Hf38–O46": 3.49, "Al144–O202": 4.0, "Al170–O202": 2.61}}, {"eV_higher": 0.67, "net_spin_moment_mu_B": 1, "new_bonds_angstrom": {"Hf38–O251": 2.12, "Al144–O251": 1.9}, "broken_bonds_angstrom": {"Al144–O202": 2.44}}]}}, {"charge": "−2", "formation_energy_eV": {"HSE06": 4.29, "HISS": 5.21, "r²SCAN": 2.52}, "in_HSE06": {"net_spin_moment_mu_B": 0, "atoms": [{"atom": "O251", "bonds_angstrom": {"Al170": 1.741, "Al144": 2.016, "Hf38": 2.017}, "bond_angles_degrees": [99.2, 123.5, 137.4], "iao_charge": -0.82}, {"atom": "Hf11", "bonds_angstrom": {"O79": 1.989, "O105": 2.029, "O49": 2.074, "O92": 2.147, "O236": 2.202, "O57": 2.327}, "iao_charge": 1.64, "iao_charge_in_the_clean_stack": 1.72}, {"atom": "O61", "bonds_angstrom": {"Al121": 1.79, "Hf20": 1.975, "Hf30": 2.36}, "bond_angles_degrees": [104.3, 119.7, 130.1], "iao_charge": -0.81, "iao_charge_in_the_clean_stack": -0.8}, {"atom": "O113", "bonds_angstrom": {"Al121": 1.772, "Hf18": 2.056, "Hf20": 2.381}, "bond_angles_degrees": [90.3, 133.8, 134.8], "iao_charge": -0.86, "iao_charge_in_the_clean_stack": -0.84}, {"atom": "Hf20", "bonds_angstrom": {"O61": 1.975, "O229": 2.167, "O43": 2.176, "O92": 2.186, "O199": 2.211, "O75": 2.219, "O113": 2.381}, "iao_charge": 1.56, "iao_charge_in_the_clean_stack": 1.57}, {"atom": "O194", "bonds_angstrom": {"Hf14": 2.046, "Hf6": 2.068, "Hf5": 2.104}, "bond_angles_degrees": [95.3, 107.5, 153.1], "iao_charge": -0.74, "iao_charge_in_the_clean_stack": -0.77}, {"atom": "Hf34", "bonds_angstrom": {"O193": 1.975, "O230": 2.037, "O204": 2.056, "O87": 2.057, "O236": 2.147, "O189": 2.332}, "iao_charge": 1.58, "iao_charge_in_the_clean_stack": 1.59}, {"atom": "O42", "bonds_angstrom": {"Hf32": 1.945, "Hf10": 2.164, "Hf1": 2.206}, "bond_angles_degrees": [105.8, 108.0, 116.5], "iao_charge": -0.74, "iao_charge_in_the_clean_stack": -0.75}], "new_bonds_angstrom": {"Hf9–O249": 2.75, "Hf11–O57": 2.33, "Hf18–O202": 2.08, "Hf20–O113": 2.38, "Hf30–O61": 2.36, "Hf34–O204": 2.06, "Hf37–O219": 2.32, "Hf38–O251": 2.02, "Al122–O202": 1.82, "Al144–O251": 2.02, "Al170–O251": 1.74}, "broken_bonds_angstrom": {"Hf11–O61": 3.43, "Hf11–O113": 3.48, "Hf20–O194": 3.16, "Hf34–O42": 2.91, "Hf34–O214": 2.99, "Hf38–O202": 3.9, "Al144–O202": 5.04, "Al170–O204": 3.93}, "largest_move_of_a_host_atom_angstrom": {"within 5 Å": 3.03, "beyond": 2.25}, "included_correction_for_periodic_images_eV": 0.23, "near_atoms_angstrom": {"O251": [-0.04, -0.29, -0.11], "Al144": [1.15, 1.29, 0.27], "Al170": [-1.58, -0.59, -0.87], "Hf38": [1.1, -1.75, 0.69], "O214": [2.24, -0.04, 0.85], "O225": [0.39, 2.14, -1.17], "O198": [0.94, 1.69, 2.06], "O177": [-2.63, 0.8, -0.69], "O62": [-1.24, 2.65, 0.79], "O233": [-1.68, -0.4, -2.63], "O109": [-2.64, -0.24, 1.79], "O219": [0.94, -1.53, 2.78], "O202": [-2.57, -1.99, -0.62], "Hf30": [-2.96, 1.72, 1.17], "O112": [0.67, 0.42, -3.55], "Al151": [0.81, 2.11, -2.9], "O189": [3.04, -2.35, -0.25], "Hf10": [2.33, 0.43, 3.03], "Hf18": [-3.11, -2.39, 1.35], "O87": [3.44, -1.33, 2.73], "Hf32": [4.51, 1.86, 0.7], "O230": [5.01, -0.03, -0.06], "O42": [4.34, 0.96, 2.41], "Hf34": [4.74, -1.64, 1.17], "O229": [-1.53, 3.31, 3.79], "O61": [-3.25, 4.01, 1.68], "O204": [-4.76, -2.64, 0.18], "O193": [-4.78, -1.56, 2.47], "O113": [-3.18, -4.44, 1.51], "O236": [4.24, -3.64, 1.75], "O199": [-0.81, 5.47, 2.3], "Al121": [-3.24, 5.22, 0.36], "O49": [3.48, 5.12, 0.94], "O105": [4.97, 3.41, 2.15], "O75": [-1.79, -4.36, 4.48], "Hf20": [-2.74, 5.03, 3.28], "Hf1": [5.17, 2.36, 3.91], "Hf5": [-3.69, -3.35, 5.0], "O79": [3.55, -4.72, 3.9], "O43": [-3.98, 3.82, 4.59], "O57": [4.4, 4.18, 4.55], "Hf11": [4.73, 5.38, 2.58], "O92": [-4.59, -4.89, 3.7], "O194": [-3.53, -5.06, 6.2], "Hf14": [-2.79, 4.88, 7.79], "Hf6": [-5.49, 5.33, 5.92]}}, "higher_forms_without_the_electronic_search": {"r²SCAN": [{"eV_higher": 0.39, "net_spin_moment_mu_B": 0, "new_bonds_angstrom": {"Hf3–O199": 2.45, "Hf25–O202": 2.17, "Hf32–O214": 2.7, "Hf38–O87": 2.52, "Hf38–O251": 2.07, "Al144–O251": 1.82, "Al170–O251": 1.84}, "broken_bonds_angstrom": {"Hf10–O219": 3.07, "Hf25–O199": 2.9, "Hf38–O46": 3.39, "Hf38–O120": 4.28, "Al144–O202": 4.01}}, {"eV_higher": 0.53, "net_spin_moment_mu_B": 0, "new_bonds_angstrom": {"Hf8–O90": 2.26, "Hf21–O62": 2.26, "Hf30–O251": 2.02, "Hf35–O251": 2.2, "Al167–O251": 1.76}, "broken_bonds_angstrom": {"Hf28–O90": 2.85, "O62–Al167": 4.23}}, {"eV_higher": 0.65, "net_spin_moment_mu_B": 0, "new_bonds_angstrom": {"Hf8–O90": 2.33, "Hf18–O202": 2.19, "Hf37–O219": 2.5, "Hf38–O251": 2.06, "Al144–O251": 1.85, "Al170–O251": 1.91}, "broken_bonds_angstrom": {"Hf38–O46": 3.2, "Al144–O202": 3.52}}, {"eV_higher": 1.84, "net_spin_moment_mu_B": 0, "new_bonds_angstrom": {"Hf30–O251": 2.09, "Al142–O251": 1.87, "Al167–O251": 1.79}, "broken_bonds_angstrom": {"Al144–O202": 2.84}}]}}], "to_add_to_HSE06's_formation_energies_eV": {"with O from amorphous Al₂O₃ that is in equilibrium with the element Al": 5.0}, "charges_tried_and_not_held": {"HSE06": {"+1": "the charge or a change of bonds went elsewhere in the stack"}, "r²SCAN": {"+1": "a hole lay in the stack's own filled states, wholly or in part"}}, "agreement_of_the_functionals": {"formation_energies_of_one_sign": "3 of 3"}, "levels_in_a_second_code_eV": {"about": "Single points in VASP 6.6.1, at 600 eV in r²SCAN and 450 eV in HSE06, on the same structures, in the lowest of the spins tried and with no test of where the charge lies, with the same correction, and lined up with our DFT code's band edges by the middle of the clean cell's gap.", "r²SCAN": {"0/−1": 1.5, "0/−2": 1.14, "−1/−2": 0.78}}, "run_times": ["r²SCAN relaxation in our DFT code, 12 runs (250 to 251 atoms): 68 to 1,273 s each on 16 vCPUs (AMD EPYC, Intel Xeon).", "search of the defect's forms with the learned potential PET-MAD, 2 runs (251 atoms): 499 to 555 s each on 16 vCPUs (AMD EPYC, Intel Xeon).", "r²SCAN single point with a search for lower states in our DFT code (250 atoms): 233 s on 16 vCPUs (AMD EPYC).", "r²SCAN rough single points on the proposed forms in our DFT code, 8 runs (251 atoms): 172 to 447 s each on 16 vCPUs (AMD EPYC, AMD EPYC 9755, Intel Xeon 6975P-C).", "relaxations with a learned potential, and not DFT, 6 runs (251 atoms): 10 to 29 s each on one shared H100.", "r²SCAN relaxation in our DFT code, 20 runs (250 to 251 atoms): 13 to 34 s each on one H100.", "r²SCAN single point with a search for lower states in our DFT code, 4 runs (251 atoms): 15 to 25 s each on one H100.", "HSE06 relaxation in our DFT code (250 atoms): 497 s on 16 vCPUs (AMD EPYC).", "HSE06 single point with a search for lower states in our DFT code (250 atoms): 50 s on one H200.", "HSE06 relaxation in our DFT code, 9 runs (251 to 501 atoms): 23 to 118 s each on one H100.", "HSE06 single point with a search for lower states in our DFT code, 5 runs (251 atoms): 47 to 226 s each on one H100.", "HISS single point with a search for lower states in our DFT code, 3 runs (251 atoms): 59 to 72 s each on one H100.", "HISS single point with a search for lower states in our DFT code (250 atoms): 88 s on one H200.", "TASK single point with a search for lower states in our DFT code, 3 runs (251 atoms): 15 to 17 s each on one H100.", "TASK single point with a search for lower states in our DFT code (250 atoms): 205 s on 16 vCPUs (AMD EPYC).", "HSE06 relaxation in our DFT code (500 atoms): 27 s on one H200."]}